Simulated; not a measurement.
{"formula": "TlInSiS4", "space_group": "Pnma", "property": "Bader charges", "method": {"name": "r²SCAN+rVV10, with Bader's analysis of the density", "program": "our DFT code", "known_error": "In our tests on over 100 crystals, our DFT code's and VASP's mean charges of an element differed by 0.01 e in the median, and by about 0.3 e at most, in perchlorates, where our DFT code's match a calculation with all the electrons."}, "notes": ["Sites are numbered by element in the order of the structure's list, and are given only where an element's atoms differ by 0.05 e or more.", "A Bader charge is not an oxidation state: in a salt it's usually smaller, and in an alloy it also counts how the atoms share the space.", "Our own script averages the atoms' charges, and gives any maximum of the density on a bond between two like atoms of a non-metal or metalloid to those atoms.", "The values leave out spin–orbit coupling.", "The remaining notes are on the crystal's structure and ground state.", "The gap in r²SCAN+rVV10 is typically 20 to 30% too narrow, by our tests.", "With spin–orbit coupling a gap in r²SCAN+rVV10 is usually too narrow, so it needn't be nearer the real one than the gap without."], "caution": "The crystal's structure or ground state is in some doubt; see the notes after the results.", "values": {"mean_charges_e": {"Tl": 0.69, "In": 1.31, "Si": 2.68, "S": -1.17}, "charges_of_unlike_sites_e": {"S1": -0.91, "S2": -0.93, "S3": -1.36, "S4": -1.38, "S5": -1.19, "S6": -1.2}, "mean_basin_volumes_Å3": {"Tl": 34.4, "In": 18.3, "Si": 5.7, "S": 31.6}}, "structure": {"cell": {"a": 16.643, "b": 7.493, "c": 11.863}, "sites": [["Tl", "4c", 0.0629, 0.25, 0.1367], ["Tl", "4c", 0.1688, 0.25, 0.4666], ["In", "8d", 0.1522, 0.4924, 0.7781], ["Si", "4c", 0.3319, 0.25, 0.7088], ["Si", "4c", 0.4834, 0.25, 0.8178], ["S", "4c", 0.1578, 0.25, 0.9124], ["S", "4c", 0.3561, 0.25, 0.3994], ["S", "4c", 0.3633, 0.25, 0.8858], ["S", "4c", 0.452, 0.25, 0.6407], ["S", "8d", 0.0427, 0.0121, 0.635], ["S", "8d", 0.2262, -0.0141, 0.1533]], "relaxed_in": "r²SCAN+rVV10", "starting_structure": "a measured one from the Crystallography Open Database"}, "ground_state": {"method": "r²SCAN+rVV10", "program": "our DFT code", "energy_above_hull_meV_per_atom": 22, "magnetic_order": "none"}, "notes_on_the_results": {"notes": ["The remaining notes are on the crystal's structure and ground state.", "The ground state's band edges weren't searched for again with spin–orbit coupling, so its gap with that may be too wide."]}, "run_times": {"this_property": ["Our DFT code, r²SCAN+rVV10 single point with Bader charges (56 atoms, 36 k-points): 76 s on 16 vCPUs (AMD EPYC)."]}}